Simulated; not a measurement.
{"formula": "Cu2SiTe3", "space_group": "Cc", "property": "point defect", "of": {"defect": "Si on Te's site", "site": ["Te", "4a", 0.3799, 0.084, 0.1345]}, "method": {"name": "HSE06 supercell at one k-point, with the atoms held where r²SCAN+rVV10 left them after a search in PBEsol, and corrected for its size", "program": "VASP 6.6.1, with our DFT code for the band gap and the permittivities, and pydefect 0.10.1 for the correction"}, "notes": ["Only the nearest neighbours are listed, so longer bonds may be left out.", "A shallow level's depth isn't the hybrid's own, since the model takes its mass and permittivity from the study in r²SCAN.", "The remaining notes are on the crystal's structure and ground state.", "The ground state's two gaps alone don't show whether spin–orbit coupling has inverted the bands.", "r²SCAN+rVV10 puts Cu's and Ag's filled d levels too high, so such a compound's gap is typically 0.6 to 1.1 eV too narrow, and can close.", "With spin–orbit coupling a gap in r²SCAN+rVV10 is usually too narrow, unless the bands are inverted, so it needn't be nearer the real one than the gap without."], "caution": "Some of these results are doubtful; see the notes after them.", "structure": {"cell": {"a": 7.191, "b": 12.532, "c": 7.208, "beta": 108.97}, "sites": [["Cu", "4a", 0, 0.0851, 0], ["Cu", "4a", 0.0127, 0.2534, 0.5045], ["Si", "4a", 0.0219, 0.415, 0.0201], ["Te", "4a", 0.3799, 0.084, 0.1345], ["Te", "4a", 0.3858, 0.2481, 0.6329], ["Te", "4a", 0.391, 0.4151, 0.1265]], "relaxed_in": "r²SCAN+rVV10", "starting_structure": "a calculated one from the Materials Project"}, "values": {"host_band_gap_eV": 0.87, "stable_charges": [0, -1, -2], "further_charges_may_be_stable": true, "transition_levels": [{"charges": "0/-1", "above_valence_band_eV": 0.03, "below_conduction_band_eV": 0.84, "kind": "shallow acceptor"}, {"charges": "-1/-2", "above_valence_band_eV": 0.11, "below_conduction_band_eV": 0.76, "kind": "shallow acceptor"}]}, "ground_state": {"method": "r²SCAN+rVV10", "program": "our DFT code", "energy_above_hull_meV_per_atom": 21, "magnetic_order": "none"}, "notes_on_the_results": {"notes": ["Charges from 0 to −2 were calculated, in a supercell of 48 atoms whose images lie 11.0 Å apart. There, at one mean-value k-point, away from Γ, VASP relaxed ten defect structures with PBEsol, and then, with r²SCAN+rVV10, the best at each charge that the defect held. A relaxation stops, often at its first step in the second functional, once it is predicted to gain under 4 meV more in the first or 8 meV in the second, and that gain is counted. One that runs out of steps may have up to 50 meV left. The size correction (after Kumagai and Oba) uses a static permittivity of 11.8 to 14.0 by axis, from our DFT code's perturbation theory with r²SCAN. That functional gives this crystal a direct gap of only 0.52 eV, so the permittivity is a rough one, from a coarse k-mesh that avoids the points of high symmetry. Of three sites it is on the one that is lowest at a charge of −2, by 0.93 and 1.01 eV in PBEsol. Its other charges were started only there, and on another site its levels may differ.", "VASP then ran HSE06 on two of the defect's structures and on the perfect cell, with the atoms held. Those are the states that were stable in r²SCAN or might become so, and the hybrid hasn't tested any other charge. The valence-band top is the perfect cell's highest level, moved by r²SCAN's step from its k-point to the true top, and the gap of 0.9 eV is HSE06's by our DFT code. These values leave out spin–orbit coupling, which narrows the ground state's gap by 0.15 eV.", "As the Fermi level rises through the gap, the defect's charge goes from 0 to −1, then −2. (0/−1) is shallow: no deeper state of its hole was found, and a hydrogen-like model with a calculated band mass of 0.32 free-electron masses binds it by roughly 0.027 eV. (−1/−2) is shallow: no deeper state of its hole was found, and a hydrogen-like model with a calculated band mass of 0.32 free-electron masses binds it by roughly 0.11 eV. No positive state was found to be stable in the gap.", "Counting from the valence-band top, the study from r²SCAN+rVV10's energies, in the same gap, has (0/−1) shallow, about 0.027 eV from the valence-band top by a hydrogen-like model; (−1/−2) shallow, about 0.11 eV from the valence-band top by a hydrogen-like model.", "At a charge of −2, it has 2 Cu at 2.29 Å and 2 Si at 2.35 Å, where Te had 2 Cu at 2.55 to 2.59 Å and 2 Si at 2.60 to 2.63 Å.", "In HSE06 some of the charge is in a band at a charge of −1, so that state is left out.", "No run was made at a positive charge, since the search stops where PBEsol shows no level of the defect's own for more holes, so such a state isn't ruled out.", "These further numbers aren't settled. A state at a charge of −1 isn't counted, since some of the charge is in a band. If it is counted, then by HSE06's own states, at −1 and −2, (−1/−2) lies 0.43 eV above the valence-band top. The energy of so spread a hole depends on the cell. At its one k-point, the perfect crystal's highest filled level lies 0.07 eV below the valence-band top, and the hole gains up to 0.11 eV by exchange with itself.", "The remaining notes are on the crystal's structure and ground state.", "Only estimates put some other structures of this formula higher, so one may still be lower. They rest on stored DFT results in our DFT code's r²SCAN, shifted by a fit to the scale of our DFT code's r²SCAN+rVV10. Only the shift depends on structures that a learned potential relaxed."], "on_the_method": {"known_error": "This sort of defect wasn't checked systematically, but donors' levels deeper than 0.1 eV were 0.3 eV from measured ones on average, and anion vacancies' 0.5 eV."}}, "run_times": {"this_property": ["Our DFT code, r²SCAN single point (12 atoms, 36 k-points): 15 s on 4 vCPUs (Intel Xeon 6975P-C).", "Our DFT code, r²SCAN single point (12 atoms, 135 k-points): 18 s on 16 vCPUs (AMD EPYC).", "Our DFT code, r²SCAN single point with band energies (12 atoms, 80 k-points, bands at 146 k-points): 3 s on one H100 GPU.", "Our DFT code, r²SCAN single point with band energies (12 atoms, 80 k-points, bands at 37 k-points): 42 s on 4 vCPUs (Intel Xeon Platinum 8488C).", "Our DFT code, r²SCAN single point with band energies (12 atoms, 80 k-points, bands at 15 k-points): 9 s on 16 vCPUs (AMD EPYC).", "Our DFT code, HSE06 single point with band energies (12 atoms, 60 k-points, bands at 4 k-points): 4.3 min on 16 vCPUs (AMD EPYC).", "Our DFT code, HSE06 single point (12 atoms, 60 k-points): 3.3 min on 16 vCPUs (AMD EPYC).", "Our DFT code, r²SCAN single point with band energies (12 atoms, 4×4×4 k-mesh, bands at 4 k-points): 17 s on 4 vCPUs (Intel Xeon 6975P-C).", "Our DFT code, r²SCAN DFPT permittivity and Born charges with their ground state (12 atoms, 3×3×3 k-mesh): 14 min on 4 vCPUs (Intel Xeon 6975P-C).", "Our DFT code, r²SCAN DFPT Γ-point phonons with their ground state (12 atoms, 3×3×3 k-mesh): 40 min on 16 vCPUs (Intel Xeon).", "pydefect, finite-size charge corrections, 10 runs: 2 to 3 s each on 4 vCPUs, summing to 21 s.", "Its runs, timed or not, include those on the perfect crystal, and the semilocal search for the defect's structures."]}}